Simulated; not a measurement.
{"formula": "Zr3Co2Al5", "space_group": "P4/mbm", "property": "electric field gradients and quadrupole couplings", "method": {"name": "r²SCAN", "program": "dft", "known_error": "In our tests on 74 crystals, none a known magnet or with a U, 83 quadrupole couplings lay typically 10% from the measured ones, but small ones can be far off, and in four salts with nearly degenerate d orbitals Fe's Mössbauer splittings were mostly 1.6 to 3 times too large."}, "notes": ["The gradients are for atoms at rest. Vzz is the tensor's principal value of largest size. A coupling is the size of eQVzz/h, for the isotope's tabulated quadrupole moment Q (Stone, IAEA, INDC(NDS)-0833, 2021). A site's number counts its element's sites in the structure's order.", "The gradients are those of the magnetic state, whose order, uneven filling of the orbitals or slight distortion can give a site a gradient or an asymmetry that the structure's symmetry forbids. Where it makes a site's atoms differ, the largest is given. An NQR line leaves out the hyperfine field of that order, which would split it.", "The remaining notes are on the crystal's structure and ground state.", "r²SCAN puts the magnetic metals Cr, Fe and Co too low in energy beside many of their compounds, so one that has been made can seem unstable, most of all where that element is among its competing phases."], "caution": "Some of these results are doubtful; see the notes after them.", "values": {"sites": {"Zr1": {"Vzz_1e21_V_per_m2": 1.72, "asymmetry": 0.0, "isotope": "91Zr", "quadrupole_coupling_size_MHz": 7.3, "highest_NQR_line_MHz": 2.19}, "Zr2": {"Vzz_1e21_V_per_m2": 9.6, "asymmetry": 0.97, "isotope": "91Zr", "quadrupole_coupling_size_MHz": 40.9, "highest_NQR_line_MHz": 10.9}, "Co": {"Vzz_1e21_V_per_m2": 0.99, "asymmetry": 0.84, "isotope": "59Co", "quadrupole_coupling_size_MHz": 10.1, "highest_NQR_line_MHz": 2.0}, "Al1": {"Vzz_1e21_V_per_m2": -2.12, "asymmetry": 0.04, "Vzz_axis": "along c", "isotope": "27Al", "quadrupole_coupling_size_MHz": 7.5, "highest_NQR_line_MHz": 2.25}, "Al2": {"Vzz_1e21_V_per_m2": -2.23, "asymmetry": 0.88, "Vzz_axis": "along c", "isotope": "27Al", "quadrupole_coupling_size_MHz": 7.9, "highest_NQR_line_MHz": 2.13}}}, "structure": {"cell": {"a": 8.964, "c": 4.02}, "sites": [["Zr", "2a", 0, 0, 0], ["Zr", "4g", 0.1751, 0.6751, 0], ["Co", "4g", 0.3789, 0.8789, 0], ["Al", "2c", 0, 0.5, 0.5], ["Al", "8j", 0.0673, 0.2176, 0.5]], "relaxed_in": "r²SCAN", "starting_structure": "a guess, made by putting other elements into another crystal's structure, and relaxing or resizing it with learned potentials"}, "ground_state": {"method": "r²SCAN", "program": "dft", "energy_above_hull_meV_per_atom": 10, "magnetic_order": "antiferromagnetic", "kind_of_order_is_decided_in_this_method": false}, "notes_on_the_results": {"notes": ["By Löwdin's projections, Al1's p orbital along the axis of Vzz holds 0.97 electrons, and the two across it 0.78 each on average; Al2's p orbital along the axis of Vzz holds 0.93 electrons, and the two across it 0.74 each on average. These counts move charge from anions to cations, so they compare only between sites with like neighbours, and to about 0.03 electron. In our tests an imbalance of under 0.2 electron followed the gradient poorly.", "At Zr1, Zr2 and Co, a coarser mesh of k-points may change the gradient by up to a quarter, or by 0.04 × 10²¹ V/m² where it is small.", "Where the asymmetry is near 1, Vzz's sign and axis say little.", "The remaining notes are on the crystal's structure and ground state.", "The magnetic order is undecided, since the lowest states are too close to rank with confidence. DFT often gives a metal weak moments that the real one lacks, so this one's may not be real."]}, "run_times": {"this_property": ["r²SCAN single point with electric field gradients, 2 runs (20 atoms, spin-polarised): 72 s (256 k-points) and 91 s (550 k-points) on 16 vCPUs (AMD EPYC).", "r²SCAN single point (20 atoms, 256 k-points, spin-polarised): 74 s on 16 vCPUs (AMD EPYC).", "Together these used 63 vCPU-minutes."]}}